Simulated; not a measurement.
{"formula": "MgCo4In", "space_group": "F-43m", "property": "orbital make-up of the electronic states", "method": {"name": "r²SCAN, with Löwdin's projections of the states", "program": "our DFT code", "known_error": "In our tests on 61 crystals, our DFT code and VASP agreed within 0.05 eV on a centre and 1 point on a share nine times in ten, but another choice of orbitals often changes a share by 10 to 60% of itself, and typically moves a centre by 0.1 eV, or by 0.3 for an early metal's d and 0.7 for a metal's p."}, "notes": ["Our DFT code projects the states on free atoms' orbitals, made orthogonal by Löwdin's method, and our own script averages over energy, so counts and shares are approximate.", "A shell's centre is the mean energy of the middle 80% of its filled states, over all its element's atoms, and its marks are the means around their 10% and 90% points. Its count includes its share of the bonds, so a formally empty shell has one too.", "Energies are from the Fermi level, and states are counted down to −12 eV, or −17 for In 5s and In 5p. A shell may have gaps between its marks, so its centre is a mean and needn't be a level. Weight in a distant band can pull a mark far out, and the centre too.", "Densities of states are of both spins, and are converged to about 5%, except beside narrow peaks and in dips. Those at the Fermi level are averaged over about 0.1 eV, so beside a steep edge they take in its tail.", "The rest of the states lies in shells that aren't named, such as most elements' outer s, or in no orbital, as between the atoms. Most metals' empty p shells aren't projected on, so their neighbours' counts and shares take in part of that weight.", "These states are calculated without spin–orbit coupling, which would split In 5p.", "The remaining notes are on the crystal's structure and ground state.", "r²SCAN puts the magnetic metals Cr, Fe and Co too low in energy beside many of their compounds, so one that has been made can seem unstable, most of all where that element is among its competing phases.", "r²SCAN can give a metal moments that are too large, or that the real one lacks, and can choose the wrong order."], "values": {"filled_shells": {"Co 3d": {"electrons_per_atom": 7.8, "centre_eV": -2.84, "lower_mark_eV": -4.6, "upper_mark_eV": -1.0}, "In 5s": {"electrons_per_atom": 1.4, "centre_eV": -6.71, "lower_mark_eV": -8.8, "upper_mark_eV": -2.1}, "In 5p": {"electrons_per_atom": 3.0, "centre_eV": -3.77, "lower_mark_eV": -6.4, "upper_mark_eV": -0.8}}, "states_at_the_fermi_level_per_eV_per_atom": 0.86, "mean_states_per_eV_per_atom_in_ranges_from_the_fermi_level": {"−1.5 to 0 eV": 0.76, "−0.3 to 0 eV": 0.77, "0 to 0.3 eV": 1.19, "0 to 1.5 eV": 0.91}, "shares_at_the_fermi_level_percent": {"Co 3d": 78, "In 5p": 10, "In 5s": 1, "the rest": 11}, "states_at_the_fermi_level_per_eV_per_atom_of_its_element": {"Co 3d": 1.01, "In 5s": 0.038, "In 5p": 0.52}}, "structure": {"cell": {"a": 6.9}, "sites": [["Mg", "4a", 0, 0, 0], ["Co", "16e", 0.6256, 0.6256, 0.6256], ["In", "4c", 0.25, 0.25, 0.25]], "relaxed_in": "r²SCAN", "starting_structure": "a calculated one from the Alexandria database"}, "ground_state": {"method": "r²SCAN", "program": "our DFT code", "energy_above_hull_meV_per_atom": 88, "magnetic_order": "ferromagnetic"}, "notes_on_the_results": {"notes": ["Within 1.5 eV of the Fermi level the density of states, per eV and atom and averaged over about 0.1 eV, is highest (1.37) at +0.25 eV. It stays above half of that from −0.33 to +0.47 eV. Within 1.5 eV of the Fermi level it is lowest (0.24) at the upper end of that range."]}, "run_times": {"this_property": ["Our DFT code, r²SCAN single point with density of states (6 atoms, 9×9×9 k-mesh, 17×17×17 k-mesh for the density of states, spin-polarised): 98 s on 4 vCPUs (AMD EPYC)."]}}